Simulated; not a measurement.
{"material": "amorphous SiO₂/largely crystalline HfO₂ with an oxide layer of 50% Al and 50% Ca", "family": "dipole layers between amorphous silica and largely crystalline hafnia", "design": {"dopant": "Ca", "codopant": "Al", "share": 50}, "added_cations_1e14_per_cm2": {"Al": 3.63, "Ca": 3.63}, "method": "Learned potentials made this structure. NEP89 quenched the two films, and PET-MAD relaxed them, and then, with every mass set to 25 u, melted the middle of the stack at 5000 K, held it at 3200 K for 4.5 ps, cooled it to 1400 K in 9 ps and then to 100 K, and relaxed it. r²SCAN at 500 eV (PAW, Γ point, dipole correction) then relaxed it for up to 12 steps, towards 0.12 eV/Å. Atoms tagged 0 stayed where the potentials put them, and those tagged 2 moved as one body. The undoped stacks' and crystalline oxides' values were calculated beforehand in the DFT code, with the same PAW files. A threshold shift is the vacuum step of a blank, which is the same stack with a layer of HfO₂, less this stack's.", "check_against_measurements": "This method missed its check: for six elements, differences between mean shifts were 0.32 V off, where 0.25 was allowed and predicting no change gives 0.44. That supports a large change's direction, and not its size. The other quantities are unchecked. Measured with Al alone, in other stacks: +40 mV for each 10¹⁴/cm² (Suarez-Segovia et al., IEEE Electron Device Letters), and +0.12 V for 0.56 nm of its oxide (Zheng et al., IEEE Transactions on Electron Devices, 2022). No measured shift was compared for Ca.", "limits": "There is no silicon channel, gate metal or fixed charge, and the layer was put at the interface by hand. The potentials have no explicit long-range electrostatics. PET-MAD's energies favour large dipoles more than r²SCAN's do, so it probably exaggerates differences between layers. The slab's free faces can set its gap. The melt's height is fixed by an assumed volume for each oxide, which the added thickness mostly repeats.", "note": "This is one small glass. Its step scatters from glass to glass by 0.6 to 1.2 V, depending on the layer, so only the mean of many is a prediction. A state's shares are as the DFT code divides it among the atoms, and another division would give other shares.", "zero_of_the_shifts": "The blank only adds HfO₂ to HfO₂, which should shift nothing, yet its vacuum step lies 0.26 ± 0.05 V from that of the stack with no layer, for an unknown cause. So the zero of these shifts is unsure by about that much, and those from the blank were mostly more negative than the measured ones.", "threshold_shift_of_all_cells_V": {"mean": -0.407, "standard_error": 0.08, "cells": 128, "mean_from_the_stack_with_no_layer": -0.143}, "r2SCAN": {"vacuum_step_hafnia_less_silica_eV": -2.437, "slab_gap_eV": 3.216, "highest_filled_state_shares": {"O": 0.94, "Si": 0.03, "Hf": 0.0, "Al": 0.0, "Ca": 0.02}, "lowest_empty_state_shares": {"O": 0.4, "Si": 0.0, "Hf": 0.6, "Al": 0.0, "Ca": 0.0}, "threshold_shift_V": 0.792, "largest_force_left_eV_per_angstrom": 0.106, "dopants": {"Al": {"effective_coordination_number": 4.52, "oxygen_bond_angstrom": 1.821, "share_of_its_oxygens_on_Si": 0.35, "share_of_its_oxygens_on_Hf": 0.59}, "Ca": {"effective_coordination_number": 4.69, "oxygen_bond_angstrom": 2.315, "share_of_its_oxygens_on_Si": 0.39, "share_of_its_oxygens_on_Hf": 0.56}}, "Si_O_Si_bridges": 44, "oxygens_on_one_Si": 9, "O_O_bonds": 0}, "structure_from_the_learned_potentials": {"cell_angstrom": [10.5, 10.5, 28.0], "elements": "O Si Si O O Si Si O O Si O O Si O O O O O Si O O O O O O O O O Si O O Si O O O Si Si O O O Si O O O Si O O Si O O Si Si Si O Si O O O O Si O O Si Si Si O Si Si O O O O O O Hf O Hf Hf O O O O Hf Hf O Hf O O O O O O Hf Hf O O Hf Hf O O Hf O O Hf Hf O O O O Hf Hf O O Hf O O Hf O O O O O Hf O O Hf O Hf O Hf O O O O Hf O O O Hf O O O O Hf O Al O O O Ca Al Al O O Ca Al O O O O Ca Ca", "tags": "011101000001011010001111010101010000000011110111101000111001010111011001112211222121221112221211221122122221111211211122121212111222221211221121111111111111111111", "positions_angstrom": [[0.079, 10.281, 7.411], [7.308, 1.928, 11.546], [8.143, 5.482, 10.254], [1.129, 3.613, 9.58], [1.404, 2.57, 7.207], [6.888, 3.115, 8.895], [5.028, 10.358, 6.775], [2.867, 2.865, 5.097], [10.083, 4.404, 7.431], [9.795, 4.608, 5.819], [2.537, 8.238, 8.179], [5.524, 3.655, 9.566], [1.362, 2.436, 5.586], [9.802, 8.02, 11.874], [3.353, 3.31, 10.976], [9.0, 10.304, 5.252], [8.808, 6.816, 9.58], [5.268, 10.115, 8.354], [1.043, 3.939, 8.007], [8.203, 4.44, 5.468], [0.903, 6.826, 10.041], [9.371, 5.422, 11.395], [8.823, 2.002, 11.984], [0.932, 9.262, 9.778], [4.459, 1.349, 6.472], [0.438, 8.828, 14.102], [0.972, 0.906, 5.195], [6.707, 5.96, 10.786], [0.024, 10.211, 5.774], [5.497, 7.929, 11.731], [4.045, 9.175, 6.242], [4.426, 4.392, 10.454], [6.815, 3.069, 7.251], [0.403, 8.743, 5.252], [2.076, 5.134, 7.612], [9.358, 0.05, 8.463], [3.682, 5.298, 7.834], [0.218, 3.483, 5.059], [10.279, 6.094, 5.369], [7.656, 1.917, 5.132], [5.87, 6.29, 12.173], [4.711, 6.84, 13.697], [7.139, 1.812, 9.901], [1.071, 2.916, 12.146], [0.621, 7.326, 5.992], [3.842, 5.487, 9.429], [6.61, 3.17, 12.277], [7.012, 10.38, 13.613], [5.971, 9.136, 13.98], [2.228, 7.192, 5.782], [0.705, 0.199, 10.386], [4.264, 2.882, 5.943], [7.805, 0.562, 5.997], [8.265, 0.832, 7.542], [9.953, 9.245, 12.9], [4.646, 5.193, 11.871], [8.032, 4.19, 9.317], [6.435, 10.212, 5.993], [4.238, 3.925, 7.2], [4.767, 8.375, 13.145], [4.31, 6.599, 7.08], [6.878, 5.764, 13.354], [3.308, 7.849, 6.791], [1.855, 2.771, 10.755], [1.112, 7.934, 8.834], [10.098, 1.031, 9.571], [7.058, 3.302, 5.68], [9.953, 6.843, 10.767], [2.047, 8.993, 17.23], [5.545, 3.432, 5.064], [0.199, 7.421, 7.577], [8.626, 9.424, 9.273], [7.423, 2.034, 17.198], [4.223, 5.687, 17.337], [4.173, 3.795, 21.415], [0.291, 3.798, 22.89], [5.914, 9.063, 18.795], [0.351, 5.502, 18.834], [5.588, 5.55, 20.933], [3.058, 5.545, 21.127], [2.732, 0.294, 22.938], [2.352, 3.663, 15.603], [6.836, 2.044, 22.516], [1.264, 1.972, 15.712], [8.31, 5.545, 21.128], [6.837, 9.044, 22.516], [1.722, 0.141, 19.095], [7.041, 0.347, 19.096], [10.231, 1.834, 17.088], [7.982, 7.294, 22.94], [5.542, 3.798, 22.888], [5.585, 2.048, 20.93], [3.392, 3.781, 17.44], [1.588, 9.043, 22.517], [6.785, 0.98, 14.736], [6.962, 3.941, 18.836], [1.587, 5.544, 22.518], [4.174, 7.295, 21.417], [0.025, 1.576, 14.328], [4.523, 8.879, 17.277], [1.587, 2.044, 22.516], [0.291, 0.298, 22.889], [2.52, 0.374, 15.595], [9.424, 3.795, 21.416], [9.423, 7.297, 21.416], [0.29, 7.3, 22.892], [0.336, 2.049, 20.932], [6.951, 5.698, 16.974], [9.694, 0.439, 19.288], [2.182, 8.918, 15.023], [5.759, 5.69, 18.807], [3.06, 9.044, 21.128], [7.714, 3.601, 15.257], [8.207, 4.106, 17.174], [7.982, 0.294, 22.938], [9.728, 3.675, 19.224], [8.504, 0.27, 17.64], [1.7, 6.989, 18.506], [2.732, 7.292, 22.94], [3.059, 2.047, 21.127], [4.33, 7.334, 19.261], [8.309, 9.046, 21.128], [3.184, 0.104, 17.682], [2.733, 3.794, 22.941], [2.335, 1.959, 17.61], [9.423, 0.296, 21.415], [4.514, 0.362, 19.192], [5.98, 2.113, 18.84], [4.912, 2.252, 17.037], [4.172, 0.296, 21.415], [5.54, 0.299, 22.889], [0.338, 5.55, 20.933], [8.309, 2.046, 21.126], [5.54, 7.298, 22.891], [0.62, 8.886, 18.774], [0.337, 9.048, 20.932], [1.741, 4.058, 18.582], [6.892, 7.325, 19.016], [6.838, 5.544, 22.517], [5.588, 9.048, 20.933], [9.722, 5.414, 17.167], [4.454, 3.718, 19.236], [7.983, 3.794, 22.94], [0.652, 2.051, 18.892], [8.527, 9.743, 13.505], [6.255, 2.369, 15.683], [9.777, 7.301, 19.304], [7.216, 9.249, 17.149], [3.372, 9.104, 13.39], [6.549, 9.49, 9.877], [6.775, 4.071, 13.785], [3.236, 7.386, 17.612], [0.167, 0.027, 12.009], [9.866, 9.254, 17.299], [8.521, 7.413, 17.402], [10.338, 1.821, 12.666], [6.681, 0.451, 12.089], [5.294, 3.579, 14.685], [1.988, 1.163, 10.467], [3.004, 7.268, 15.73], [5.592, 7.242, 15.748], [3.56, 4.75, 13.963]]}, "structure_after_r2SCAN": {"cell_angstrom": [10.5, 10.5, 28.0], "elements": "O Si Si O O Si Si O O Si O O Si O O O O O Si O O O O O O O O O Si O O Si O O O Si Si O O O Si O O O Si O O Si O O Si Si Si O Si O O O O Si O O Si Si Si O Si Si O O O O O O Hf O Hf Hf O O O O Hf Hf O Hf O O O O O O Hf Hf O O Hf Hf O O Hf O O Hf Hf O O O O Hf Hf O O Hf O O Hf O O O O O Hf O O Hf O Hf O Hf O O O O Hf O O O Hf O O O O Hf O Al O O O Ca Al Al O O Ca Al O O O O Ca Ca", "tags": "011101000001011010001111010101010000000011110111101000111001010111011001112211222121221112221211221122122221111211211122121212111222221211221121111111111111111111", "positions_angstrom": [[0.079, 10.281, 7.411], [7.377, 1.925, 11.517], [8.189, 5.468, 10.22], [1.14, 3.607, 9.581], [1.404, 2.57, 7.207], [6.922, 3.098, 8.88], [5.028, 10.358, 6.775], [2.867, 2.865, 5.097], [10.083, 4.404, 7.431], [9.795, 4.608, 5.819], [2.537, 8.238, 8.179], [5.544, 3.597, 9.547], [1.362, 2.436, 5.586], [9.855, 7.973, 11.876], [3.379, 3.296, 10.964], [9.0, 10.304, 5.252], [8.86, 6.806, 9.562], [5.268, 10.115, 8.354], [1.043, 3.939, 8.007], [8.203, 4.44, 5.468], [0.946, 6.8, 10.032], [9.411, 5.386, 11.366], [8.88, 1.991, 11.988], [0.938, 9.238, 9.773], [4.459, 1.349, 6.472], [0.56, 8.82, 14.042], [0.972, 0.906, 5.195], [6.758, 5.948, 10.746], [0.024, 10.211, 5.774], [5.563, 7.967, 11.586], [4.045, 9.175, 6.242], [4.461, 4.356, 10.418], [6.815, 3.069, 7.251], [0.403, 8.743, 5.252], [2.076, 5.134, 7.612], [9.358, 0.05, 8.463], [3.682, 5.298, 7.834], [0.218, 3.483, 5.059], [10.279, 6.094, 5.369], [7.656, 1.917, 5.132], [5.896, 6.326, 12.098], [4.734, 6.881, 13.493], [7.206, 1.804, 9.881], [1.12, 2.879, 12.138], [0.621, 7.326, 5.992], [3.873, 5.473, 9.423], [6.675, 3.179, 12.225], [7.104, 10.363, 13.548], [6.065, 9.11, 13.866], [2.228, 7.192, 5.782], [0.736, 0.189, 10.346], [4.264, 2.882, 5.943], [7.805, 0.562, 5.997], [8.265, 0.832, 7.542], [10.041, 9.221, 12.866], [4.729, 5.163, 11.815], [8.058, 4.18, 9.289], [6.435, 10.212, 5.993], [4.238, 3.925, 7.2], [4.835, 8.432, 12.99], [4.31, 6.599, 7.08], [6.913, 5.849, 13.314], [3.308, 7.849, 6.791], [1.885, 2.751, 10.733], [1.119, 7.918, 8.828], [10.114, 1.025, 9.563], [7.058, 3.302, 5.68], [9.994, 6.812, 10.754], [2.325, 9.077, 17.085], [5.545, 3.432, 5.064], [0.199, 7.421, 7.577], [8.65, 9.414, 9.274], [7.633, 2.101, 17.036], [4.456, 5.758, 17.139], [4.435, 3.879, 21.226], [0.554, 3.881, 22.701], [6.174, 9.132, 18.593], [0.591, 5.59, 18.641], [5.851, 5.634, 20.744], [3.321, 5.628, 20.938], [2.995, 0.377, 22.749], [2.5, 3.733, 15.446], [7.099, 2.128, 22.327], [1.456, 2.026, 15.548], [8.572, 5.629, 20.939], [7.1, 9.127, 22.327], [1.986, 0.239, 18.909], [7.306, 0.42, 18.939], [10.431, 1.967, 16.941], [8.244, 7.377, 22.751], [5.804, 3.882, 22.699], [5.848, 2.131, 20.741], [3.622, 3.844, 17.251], [1.85, 9.126, 22.328], [6.866, 0.972, 14.654], [7.206, 4.012, 18.655], [1.85, 5.627, 22.329], [4.437, 7.379, 21.228], [0.124, 1.484, 14.297], [4.788, 8.94, 17.081], [1.85, 2.128, 22.327], [0.554, 0.381, 22.7], [2.713, 0.443, 15.425], [9.687, 3.878, 21.227], [9.686, 7.38, 21.227], [0.553, 7.383, 22.703], [0.599, 2.132, 20.743], [7.188, 5.759, 16.79], [9.957, 0.511, 19.107], [2.33, 8.985, 14.9], [6.006, 5.761, 18.612], [3.322, 9.128, 20.939], [7.872, 3.631, 15.089], [8.437, 4.162, 16.992], [8.245, 0.377, 22.75], [9.981, 3.77, 19.063], [8.755, 0.36, 17.47], [1.947, 7.063, 18.317], [2.995, 7.375, 22.751], [3.321, 2.13, 20.938], [4.584, 7.41, 19.068], [8.572, 9.129, 20.939], [3.449, 0.209, 17.496], [2.996, 3.878, 22.752], [2.547, 2.042, 17.417], [9.686, 0.379, 21.226], [4.773, 0.433, 19.018], [6.223, 2.168, 18.672], [5.099, 2.238, 16.894], [4.435, 0.379, 21.226], [5.803, 0.383, 22.7], [0.601, 5.633, 20.744], [8.572, 2.13, 20.937], [5.803, 7.382, 22.702], [0.873, 8.983, 18.591], [0.6, 9.132, 20.743], [1.99, 4.147, 18.398], [7.144, 7.391, 18.82], [7.1, 5.627, 22.328], [5.85, 9.132, 20.744], [9.954, 5.467, 16.979], [4.696, 3.793, 19.039], [8.246, 3.877, 22.751], [0.9, 2.148, 18.714], [8.615, 9.719, 13.478], [6.421, 2.407, 15.556], [10.026, 7.389, 19.106], [7.49, 9.344, 16.986], [3.465, 9.195, 13.235], [6.574, 9.503, 9.849], [6.87, 4.136, 13.688], [3.483, 7.475, 17.431], [0.215, 0.005, 11.97], [10.143, 9.357, 17.105], [8.768, 7.489, 17.187], [10.394, 1.777, 12.652], [6.76, 0.44, 12.037], [5.414, 3.667, 14.643], [2.025, 1.148, 10.426], [3.191, 7.34, 15.56], [5.763, 7.134, 15.504], [3.613, 4.788, 13.817]]}, "run_times": ["melt and quench of 2 cells with the learned potential PET-MAD, 64 runs (162 atoms): 1,917 to 4,628 s each on 4 vCPUs (AMD EPYC, Intel Xeon).", "r²SCAN relaxation, 128 runs (162 atoms): 103 to 1,247 s each on 16 vCPUs (AMD EPYC, Intel Xeon).", "HSE06 single point, 4 runs (162 atoms): 404 to 486 s each on 16 vCPUs (AMD EPYC)."]}